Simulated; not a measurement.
{"formula": "ScAlO3", "space_group": "Pnma", "property": "the elastic constants, and the bulk, shear and Young's moduli, in HSE06", "method": {"name": "small strains in HSE06, starting from the crystal as relaxed in HSE06", "program": "dft", "run_in": "HSE06", "as_run": ["The DFT code strained the relaxed crystal in HSE06. Its stresses are corrected for a coarse k-mesh by runs of r²SCAN."], "in_general": "The crystal is relaxed in HSE06, with D3 dispersion if its ground state is in HSE06+D3 or has layers, chains or molecules, and strained slightly along each independent direction, in its magnetic order. Each cell's atoms are relaxed on a coarse k-mesh, and r²SCAN's change of stress on a fine one corrects for that, except in magnetic, correlated or nearly gapless insulators. The moduli are Hill's means at 0 K. The DFT code relaxes the crystal and each strained cell's atoms, and gives the stresses. Our own scripts combine them and fit the constants."}, "notes": ["The DFT code strained the relaxed crystal in HSE06. Its stresses are corrected for a coarse k-mesh by runs of r²SCAN."], "structure": {"cell": {"a": 5.213, "b": 7.205, "c": 4.924}, "sites": [["Sc", "4c", 0.0694, 0.25, 0.4781], ["Al", "4a", 0, 0, 0], ["O", "4c", 0.4545, 0.25, 0.6214], ["O", "8d", 0.1947, 0.5622, 0.6917]], "relaxed_in": "HSE06", "starting_structure": "a measured one from the Crystallography Open Database"}, "values": {"bulk_modulus_in_HSE06_in_GPa": 229, "shear_modulus_in_HSE06_in_GPa": 131, "Young's_modulus_in_HSE06_in_GPa": 330}, "notes_on_the_results": {"notes": ["Elastic constants in GPa (atoms relaxed under strains of about 1%, x along a and y in the plane of a and b): C₁₁ = 466, C₁₂ = 160, C₁₃ = 139, C₂₂ = 319, C₂₃ = 141, C₃₃ = 418, C₄₄ = 125, C₅₅ = 120, C₆₆ = 167.", "A polycrystal, by Hill's mean: bulk modulus 229 GPa, shear modulus 131 GPa, Young's modulus 330 GPa, Poisson's ratio 0.26.", "Held at HSE06's lattice and not its own, and with its atoms relaxed, r²SCAN gives a bulk modulus of 232 GPa and a shear modulus of 133 GPa."]}, "run_times": {"this_calculation": ["r²SCAN relaxation in a fixed cell for the elastic constants, 7 runs (20 atoms, 96 k-points): from 13 s (4 steps) to 28 s (5 steps) on 16 vCPUs, summing to 2.4 min.", "HSE06 relaxation in a fixed cell for the elastic constants, 6 runs (20 atoms, 24 k-points): from 66 s (3 steps) to 2.4 min (4 steps) on 16 vCPUs, summing to 9.2 min.", "r²SCAN single point for the elastic constants, 12 runs (20 atoms): from 4 s (24 k-points) to 9 s (96 k-points) on 4 vCPUs (AMD EPYC), summing to 77 s.", "Together these used 3.2 vCPU-hours."]}}